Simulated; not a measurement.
{"formula": "Cd3ZnTe4", "space_group": "P-43m", "property": "a calculation that gave no result", "of": {"calculation": "a search for hops corrected by DFT", "settings": {"ion": "Zn", "by": "interstitial", "directions": 1}}, "method": {"name": "a search for hops corrected by DFT, for the crystal as relaxed in r²SCAN+rVV10", "program": "UPET 0.3.1, and the DFT code"}, "notes": ["The remaining notes are on the crystal's structure and ground state.", "The gap in r²SCAN+rVV10 is typically 20 to 30% too narrow, by our tests.", "With spin–orbit coupling a gap in r²SCAN+rVV10 is usually too narrow, so it needn't be nearer the real one than the gap without."], "structure": {"cell": {"a": 6.406}, "sites": [["Cd", "3c", 0, 0.5, 0.5], ["Zn", "1a", 0, 0, 0], ["Te", "4e", 0.2393, 0.2393, 0.2393]], "relaxed_in": "r²SCAN+rVV10", "starting_structure": "an ordered model of a disordered alloy, made by putting other elements into a structure from the Materials Project or the Crystallography Open Database and relaxing it with the learned potential PET-OMat"}, "ground_state": {"method": "r²SCAN+rVV10", "program": "dft", "energy_above_hull_meV_per_atom": 8, "magnetic_order": "none"}, "notes_on_the_results": {"notes": ["No barrier is given for interstitial Zn, since DFT didn't settle the saddle in 10 steps from the learned potential's structure. The search ran in the learned potential PET-MAD, in a supercell of 64 atoms that repeats every 12.8 Å, with the crystal's lattice held. The interstitial is made by adding Zn²⁺, against a uniform background charge. As the potential relaxes it in this supercell, without DFT, the interstitial can rest in several forms. Form A is at (0.00, 0.00, 0.50), with 4 Te at 2.72 Å and 4 Cd at 3.35 Å. Form B, which is 0.15 eV higher, is at (0.50, 0.50, 0.50), with 4 Te at 2.86 Å and 6 Cd at 3.33 Å. Form C, which is 0.24 eV higher, is at (0.25, 0.25, 0.75), with 3 Cd at 2.84 Å, 6 Te at 3.14 to 3.37 Å and 1 Zn at 2.81 Å. In r²SCAN+rVV10, form A is the lowest, and form B is 0.26 eV higher and form C is 0.66 eV higher. Energies are counted from the interstitial's lowest form, and the potential's values, in the same supercell, are in brackets. Those, and the lengths of the hops, come from structures that the potential relaxed and DFT didn't. The interstitial's hop calculated in r²SCAN+rVV10 is one from form A to form C, of 2.75 Å along ⟨111⟩, with its saddle at 1.20 eV (0.54). DFT's steps broke off before they had settled the saddle at 1.20 eV, so that energy is only the last step's, and is no result. The potential's own energies, on structures that it relaxed and DFT didn't, give 0.54 eV in this supercell. Taken as they stand, DFT's give a path in all three directions at 1.20 eV. That figure comes from a run that broke down, so it is no result. The potential's own figures are also in doubt, since the interstitial's forms shift against each other by 0.20 eV between supercells of 64 and 256 atoms. Within one search, any second potential only recalculates the energies, with no atom moved, and its figures aren't given here."]}, "run_times": {"this_calculation": ["The learned potential PET-MAD, relaxations and nudged elastic bands for an interstitial's hops (65 atoms, at least 3 paths, minima and saddles relaxed again with 257 atoms): 2.6 min on 16 vCPUs (Intel Xeon).", "The learned potential PET-MAD, finite-difference Hessian to precondition DFT's steps, 4 runs (65 atoms): 47 to 74 s each on 4 vCPUs, summing to 4.0 min.", "r²SCAN+rVV10 single point, 20 runs (65 atoms, 1 k-point, charged cell): 17 to 24 s each on 16 vCPUs (AMD EPYC), summing to 6.6 min.", "Together these used 2.7 vCPU-hours."]}}